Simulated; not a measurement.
{"formula": "Tl2Hg3F8", "space_group": "C2/m", "property": "refractive index and optical absorption", "method": {"name": "r²SCAN by independent particles, moved to HSE06's gap, without excitons, local fields, phonons or spin–orbit coupling", "program": "dft", "known_error": "In our tests on 54 crystals with direct gaps over 1.2 eV, it missed the refractive index measured below the gap by 3% on average, while Abbe numbers were about a quarter too high, and absorption near the edge was often only half the measured."}, "notes": ["If p, d or f levels of Tl and Hg form a band edge, spin–orbit coupling mixes them, which can brighten a weak or forbidden transition, though not one that parity forbids, and can shrink the spread between polarisations.", "The onsets share the error of HSE06's gap. In our tests on 150 semiconductors to which it gave 1 to 4 eV, HSE06 missed the measured gap by 0.3 eV on average, and was up to about 1 eV too narrow in ionic ones.", "In our tests on five halides of Tl or Pb, HSE06's gap with the coupling was 0.4 to 1.0 eV narrower than the measured one.", "Coordinates of k are in the reciprocal axes of the conventional cell.", "The remaining notes are on the crystal's structure and ground state.", "Without spin–orbit coupling, the gap in r²SCAN of a halide of Tl or Pb is typically about 10% too narrow."], "values": {"refractive_index_at_long_wavelengths": 1.77, "electronic_permittivity": 3.14, "refractive_index_at_589_nm": 1.84, "refractive_index_at_589_nm_by_polarisation": {"along c": 1.82, "along b": 1.83, "perpendicular to the bc plane": 1.85}, "birefringence_at_long_wavelengths": 0.009, "birefringence_at_589_nm": 0.029, "abbe_number": 14, "onset_of_direct_absorption_at_1_per_μm_eV": 3.2, "onset_above_band_gap_eV": 0.29, "onset_of_direct_absorption_at_10_per_μm_eV": 3.72, "direct_absorption_at_589_nm_per_μm": 0, "efficiency_of_an_ideal_solar_cell_0.5_μm_thick_by_direct_absorption_percent": 2.8}, "structure": {"cell": {"a": 12.687, "b": 7.228, "c": 6.109, "beta": 111.59}, "sites": [["Tl", "4i", 0.2853, 0, 0.8404], ["Hg", "2a", 0, 0, 0], ["Hg", "4h", 0, 0.257, 0.5], ["F", "4i", 0.0965, 0, 0.4192], ["F", "4i", 0.3959, 0, 0.5488], ["F", "8j", 0.1049, 0.2132, 0.894]], "relaxed_in": "r²SCAN", "starting_structure": "a calculated one from the Alexandria database"}, "ground_state": {"method": "r²SCAN", "program": "dft", "energy_above_hull_meV_per_atom": 55, "magnetic_order": "none"}, "notes_on_the_results": {"notes": ["Every transition is moved up by 0.79 eV, which makes the least direct gap 3.01 eV, as in HSE06. The band gap in HSE06 is 2.91 eV, and without phonons nothing is absorbed between the two.", "The transition across r²SCAN's least direct gap, at the zone-boundary point k = (1, 0, 0), is forbidden or nearly so: its Kane energy 2|p|²/m is under 0.01 eV. The first transition at that point whose mean Kane energy is 1 eV or more lies 0.45 eV higher.", "Some polarisation reaches 1 per μm at 3.15 eV, and at 3.39 eV all of them do, a spread of 0.24 eV. The first polarisation lies at 4° from a and the last along c, 65° apart.", "Up to 10 eV, the mean ε₂, smoothed by 0.1 eV, has peaks of 2.0 at 4.4 eV, 3.1 at 7.5 eV and 2.8 at 8.3 eV.", "Sunlight (AM1.5G) offers 2.4 mA/cm² above the band gap of 2.91 eV, of which a film 500 nm thick on a mirror, with no reflection at its front, absorbs 1.2 by direct transitions. With only the radiative loss of a perfect absorber with that gap, a film's efficiency would be 2.8%."]}, "run_times": {"this_property": ["HSE06 single point with band energies (13 atoms, 48 k-points, bands at 4 k-points): 38 s on 16 vCPUs (Intel Xeon).", "r²SCAN single point with independent-particle optics (13 atoms, 72 k-points, 36-point k-mesh for the optics, 122 bands, k·p interpolation between the k-points): 93 s on 4 vCPUs (Intel Xeon).", "r²SCAN single point with independent-particle optics (13 atoms, 72 k-points, 1 k-point for the optics, 22 empty bands): 31 s on 4 vCPUs (Intel Xeon).", "Together these used 18 vCPU-minutes."]}}